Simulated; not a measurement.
{"formula": "Sr5Ag", "space_group": "C2/m", "property": "Bader charges", "method": {"name": "r²SCAN, with Bader's analysis of the density", "program": "our DFT code", "known_error": "In our tests on over 100 crystals, our DFT code's and VASP's mean charges of an element differed by 0.01 e in the median, and by about 0.3 e at most, in perchlorates, where our DFT code's match a calculation with all the electrons."}, "notes": ["Sites are numbered by element in the order of the structure's list, and are given only where an element's atoms differ by 0.05 e or more.", "A Bader charge is not an oxidation state: in a salt it's usually smaller, and in an alloy it also counts how the atoms share the space.", "Our own script averages the atoms' charges, and gives any maximum of the density on a bond between two like atoms of a non-metal or metalloid to those atoms.", "Electrons between the atoms, as in an electride, count as an atom's unless the density has a maximum there."], "caution": "The crystal's structure or ground state is in some doubt; see the notes after the results.", "values": {"mean_charges_e": {"Sr": 0.42, "Ag": -2.1}, "charges_of_unlike_sites_e": {"Sr1": 0.22, "Sr2": 0.67, "Sr3": 0.27}, "mean_basin_volumes_Å3": {"Sr": 45.4, "Ag": 57.2}}, "structure": {"cell": {"a": 14.407, "b": 4.131, "c": 10.349, "beta": 112.58}, "sites": [["Sr", "2a", 0, 0, 0], ["Sr", "4i", 0.3233, 0, 0.2112], ["Sr", "4i", 0.3796, 0, 0.6211], ["Ag", "2c", 0, 0, 0.5]], "relaxed_in": "r²SCAN", "starting_structure": "a calculated one from the Alexandria database"}, "ground_state": {"method": "r²SCAN", "program": "our DFT code", "energy_above_hull_meV_per_atom": 59, "magnetic_order": "none"}, "notes_on_the_results": {"notes": ["The remaining notes are on the crystal's structure and ground state.", "Another structure of this formula, one from Alexandria in space group P4/mmm, lies 24 meV per atom below the crystal."]}, "run_times": {"this_property": ["Our DFT code, r²SCAN single point with Bader charges (6 atoms, 288 k-points): 34 s on 4 vCPUs (Intel Xeon)."]}}